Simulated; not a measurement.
{"formula": "Ra2SrS3", "space_group": "P-3m1", "property": "refractive index and optical absorption", "method": {"name": "r²SCAN+rVV10 by independent particles, moved to HSE06's gap, without excitons, local fields, phonons or spin–orbit coupling", "program": "dft", "known_error": "In our tests on 54 crystals with direct gaps over 1.2 eV, it missed the refractive index measured below the gap by 3% on average, while Abbe numbers were about a quarter too high, and absorption near the edge was often only half the measured."}, "notes": ["The onsets share the error of HSE06's gap. In our tests on 150 semiconductors to which it gave 1 to 4 eV, HSE06 missed the measured gap by 0.3 eV on average, and was up to about 1 eV too narrow in ionic ones.", "The remaining notes are on the crystal's structure and ground state.", "Nearly all the compounds of Ra from which the hull is built are copies of like elements' compounds, so a missing competing phase is likelier than usual.", "The gap in r²SCAN+rVV10 is typically 20 to 30% too narrow, by our tests."], "caution": "Some of these results are doubtful; see the notes after them.", "values": {"refractive_index_at_long_wavelengths": 2.09, "electronic_permittivity": 4.36, "refractive_index_at_589_nm": 2.17, "refractive_index_at_589_nm_by_polarisation": {"across c": 2.17, "along c": 2.18}, "birefringence_at_long_wavelengths": 0.008, "birefringence_at_589_nm": 0.012, "abbe_number": 16, "onset_of_direct_absorption_at_1_per_μm_eV": 3.43, "onset_above_band_gap_eV": 0.17, "onset_of_direct_absorption_at_10_per_μm_eV": 3.75, "direct_absorption_at_589_nm_per_μm": 0, "efficiency_of_an_ideal_solar_cell_0.5_μm_thick_by_direct_absorption_percent": 1.5}, "structure": {"cell": {"a": 4.511, "c": 11.139}, "sites": [["Ra", "2d", "1/3", "2/3", 0.3241], ["Sr", "1a", 0, 0, 0], ["S", "1b", 0, 0, 0.5], ["S", "2d", "1/3", "2/3", 0.8519]], "relaxed_in": "r²SCAN+rVV10", "starting_structure": "a guess, made by putting other elements into another crystal's structure, with its cell estimated from like compounds, by learned potentials and a fit to DFT's volumes"}, "ground_state": {"method": "r²SCAN+rVV10", "program": "dft", "energy_above_hull_meV_per_atom": 26, "magnetic_order": "none"}, "notes_on_the_results": {"notes": ["Every transition is moved up by 0.63 eV, which makes the least direct gap 3.42 eV, as in HSE06. The band gap in HSE06 is 3.26 eV, and without phonons nothing is absorbed between the two.", "The transition across r²SCAN+rVV10's least direct gap, at M, is allowed: its Kane energy 2|p|²/m is 1.17 eV, as a mean over polarisations (0.56 across c and 2.4 along c). Another strong transition lies only 0.04 eV higher, and isn't counted.", "The polarisations' onsets lie close together: their spread, from where one reaches 1 per μm to where all do, is 0.02 eV.", "Up to 10 eV, the mean ε₂, smoothed by 0.1 eV, has peaks of 6.3 at 7.2 eV and 6.9 at 8.2 eV.", "Spin–orbit coupling, which is left out, narrows the least direct gap by 0.15 eV, and may move the onsets by as much."]}, "run_times": {"this_property": ["HSE06 single point with band energies (6 atoms, 50 k-points, bands at 5 k-points): 28 s on 16 vCPUs (Intel Xeon).", "r²SCAN+rVV10 single point with independent-particle optics, 2 runs (6 atoms, 72 k-points): 23 s (1 k-point for the optics, 30 empty bands) and 8.2 min (50 empty bands, k·p interpolation between the k-points) on 4 vCPUs (Intel Xeon).", "Together these used 42 vCPU-minutes."]}}